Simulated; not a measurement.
{"formula": "ZrB12", "space_group": "Fm-3m", "property": "the elastic constants, and the bulk, shear and Young's moduli", "method": {"name": "small strains, starting from the crystal as relaxed in optB86b-vdW", "program": "VASP 6.6.1", "run_in": "optB86b-vdW", "as_run": ["VASP strained the relaxed crystal, in optB86b-vdW."], "in_general": "The cell is strained slightly along each independent direction, its atoms are relaxed, and the elastic constants are read from the stresses, in the ground state's own method and magnetic order. The moduli are Hill's means for a dense polycrystal at 0 K. They say how a perfect crystal gives at first, and nothing of when it yields or breaks. Our DFT code, VASP or ABINIT gives the forces and stresses, and our own scripts fit the constants to them. Outside our DFT code they also relax the atoms, and they correct VASP's stress for its cutoff."}, "notes": ["VASP strained the relaxed crystal, in optB86b-vdW."], "structure": {"cell": {"a": 7.401}, "sites": [["Zr", "4a", 0, 0, 0], ["B", "48i", 0.5, 0.1697, 0.1697]], "relaxed_in": "optB86b-vdW", "starting_structure": "a measured one from the Crystallography Open Database"}, "values": {"bulk_modulus_in_GPa": 233, "shear_modulus_in_GPa": 205, "Young's_modulus_in_GPa": 475}, "notes_on_the_results": {"notes": ["Elastic constants in GPa (atoms relaxed under strains of about 2%): C₁₁ = 434, C₁₂ = 133, C₄₄ = 252.", "A polycrystal, by Hill's mean: bulk modulus 233 GPa, shear modulus 205 GPa, Young's modulus 475 GPa, Poisson's ratio 0.16."]}, "run_times": {"this_calculation": ["The learned potential PET-OMat, finite-difference Hessian to precondition DFT's relaxation, 2 runs (13 atoms): 12 s each on 4 vCPUs (AMD EPYC).", "VASP, optB86b-vdW relaxation in a fixed cell for the elastic constants, 2 runs (13 atoms, 11×11×11 k-mesh, 3 steps): 5.2 min each on 16 vCPUs (AMD EPYC).", "Together these used 2.8 vCPU-hours."]}}